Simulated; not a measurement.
{"formula": "Fe7C3", "space_group": "Pnma", "property": "magnetic order and moments", "units": {"net spin moment": "μB per formula unit", "spin moment of Fe": "μB"}, "notes": ["An atom's calculated moment is the spin within a sphere whose radius is about 0.4 of its shortest bond. That isn't what is measured: in an ionic crystal it leaves out part of the ion's spin, a tenth in one test. So no difference from a measured moment is worked out.", "A ground state's magnetic order is among collinear orders.", "A ground state's net spin moment is of the spins alone.", "A ground state's spin moment of Fe is of the spin within an atomic sphere.", "A hybrid's magnetic order is among a few collinear orders from r²SCAN's search.", "The starting structure is a calculated one from the Materials Project, with 40 atoms in the primitive cell.", "Each ground state has the lowest of a few collinear magnetic orders, which needn't be the real crystal's.", "A method without structure_from relaxed the crystal itself. Its time sums all of its runs on this crystal, with any search of magnetic orders. A method with structure_from starts from that ground state, whose runs its time leaves out, and so does one with relaxed_again_from, which then relaxes the crystal by its own method. Runs on elements and free atoms, which many crystals share, are mostly left out too. Machines differ, so like runs' times can differ severalfold. K-points are counted before symmetry."], "caution": "Some of these results are doubtful; see the notes after them.", "calculated": {"the local density approximation": [{"method": "LDA", "program": "our DFT code", "values": {"magnetic order": "ferromagnetic", "net spin moment": 7.71, "spin moment of Fe": 1.25}, "vCPU_hours": 44, "longest_run": "Our DFT code, LDA single point (80 atoms, 48 k-points, spin-polarised, light settings): 15 min on 32 vCPUs (AMD EPYC)"}], "GGAs": [{"method": "AM05", "program": "VASP 6.6.1", "qualified_as": {"magnetic order": "undecided"}, "values": {"magnetic order": "ferromagnetic", "net spin moment": 10.91, "spin moment of Fe": 1.71}}, {"method": "BLYP", "program": "our DFT code", "values": {"magnetic order": "ferromagnetic", "net spin moment": 12.31, "spin moment of Fe": 1.9}, "vCPU_hours": 485, "longest_run": "Our DFT code, BLYP relaxation (80 atoms, 48 k-points, spin-polarised, 13 steps): 10 h on 32 vCPUs (AMD EPYC)"}, {"method": "PBE", "program": "our DFT code", "values": {"magnetic order": "ferromagnetic", "net spin moment": 11.93, "spin moment of Fe": 1.86}, "vCPU_hours": 111, "longest_run": "Our DFT code, PBE single point (80 atoms, 48 k-points, spin-polarised, light settings): 44 min on 32 vCPUs (AMD EPYC)"}, {"method": "PBEsol", "program": "our DFT code", "values": {"magnetic order": "ferromagnetic", "net spin moment": 11.05, "spin moment of Fe": 1.73}, "vCPU_hours": 95, "longest_run": "Our DFT code, PBEsol single point (80 atoms, 48 k-points, spin-polarised, light settings): 37 min on 32 vCPUs (Intel Xeon)"}, {"method": "revPBE", "program": "our DFT code", "values": {"magnetic order": "ferromagnetic", "net spin moment": 12.39, "spin moment of Fe": 1.93}, "vCPU_hours": 106, "longest_run": "Our DFT code, revPBE single point (40 atoms, 108 k-points, spin-polarised, light settings): 19 min on 32 vCPUs (Intel Xeon)"}, {"method": "RPBE", "program": "our DFT code", "values": {"magnetic order": "ferromagnetic", "net spin moment": 12.55, "spin moment of Fe": 1.96}, "vCPU_hours": 159, "longest_run": "Our DFT code, RPBE relaxation (40 atoms, 96 k-points, spin-polarised, 13 steps): 1.9 h on 32 vCPUs (Intel Xeon)"}], "GGAs with dispersion forces": [{"method": "BEEF-vdW", "program": "VASP 6.6.1", "values": {"magnetic order": "ferromagnetic", "net spin moment": 12.96, "spin moment of Fe": 2.04}}, {"method": "optB86b-vdW", "program": "VASP 6.6.1", "values": {"magnetic order": "ferromagnetic", "net spin moment": 11.67, "spin moment of Fe": 1.82}}, {"method": "optB88-vdW", "program": "VASP 6.6.1", "qualified_as": {"magnetic order": "undecided"}, "values": {"magnetic order": "ferromagnetic", "net spin moment": 11.79, "spin moment of Fe": 1.84}}, {"method": "PBE+D3", "program": "our DFT code", "values": {"magnetic order": "ferromagnetic", "net spin moment": 11.58, "spin moment of Fe": 1.81}, "vCPU_hours": 150, "longest_run": "Our DFT code, PBE+D3 relaxation (40 atoms, 126 k-points, spin-polarised, 14 steps): 83 min on 32 vCPUs (AMD EPYC)"}, {"method": "rev-vdW-DF2", "program": "VASP 6.6.1", "values": {"magnetic order": "ferromagnetic", "net spin moment": 11.59, "spin moment of Fe": 1.81}}, {"method": "revPBE+D3", "program": "our DFT code", "values": {"magnetic order": "ferromagnetic", "net spin moment": 11.73, "spin moment of Fe": 1.84}, "vCPU_hours": 118, "longest_run": "Our DFT code, revPBE+D3 single point (80 atoms, 48 k-points, spin-polarised, light settings): 29 min on 32 vCPUs (AMD EPYC)"}, {"method": "rVV10", "program": "VASP 6.6.1", "qualified_as": {"magnetic order": "undecided"}, "values": {"magnetic order": "ferromagnetic", "net spin moment": 11.69, "spin moment of Fe": 1.83}}, {"method": "vdW-DF-cx", "program": "VASP 6.6.1", "qualified_as": {"magnetic order": "undecided"}, "values": {"magnetic order": "ferromagnetic", "net spin moment": 11.52, "spin moment of Fe": 1.8}}, {"method": "vdW-DF2", "program": "VASP 6.6.1", "values": {"magnetic order": "ferromagnetic", "net spin moment": 12.41, "spin moment of Fe": 1.92}}, {"method": "vdW-DF3-opt2", "program": "VASP 6.6.1", "qualified_as": {"magnetic order": "undecided"}, "values": {"magnetic order": "ferromagnetic", "net spin moment": 11.5, "spin moment of Fe": 1.8}}], "meta-GGAs": [{"method": "LAK", "program": "VASP 6.6.1", "values": {"magnetic order": "ferromagnetic", "net spin moment": 17.18, "spin moment of Fe": 2.7}}, {"method": "MS2", "program": "VASP 6.6.1", "qualified_as": {"magnetic order": "undecided"}, "notes": ["In our tests on magnetic metals, MS2's runs in VASP on one structure settled in states up to 0.17 eV per atom apart."], "values": {"magnetic order": "ferromagnetic", "net spin moment": 13.6, "spin moment of Fe": 2.25}}, {"method": "OFR2", "program": "VASP 6.6.1", "values": {"magnetic order": "ferromagnetic", "net spin moment": 12.61, "spin moment of Fe": 2.0}}, {"method": "r²SCAN", "program": "our DFT code", "notes": ["In our tests r²SCAN made most magnetic metals' net moments too large, a few by over half. A weak moment can be several times too large, and even a large one may not be real."], "values": {"magnetic order": "ferromagnetic", "net spin moment": 14.97, "spin moment of Fe": 2.44}, "vCPU_hours": 18, "longest_run": "Our DFT code, r²SCAN single point with band energies (40 atoms, 240 k-points, bands at 130 k-points, spin-polarised): 8.1 min on 16 vCPUs (AMD EPYC)"}, {"method": "r²SCAN", "program": "VASP 6.6.1", "notes": ["In our tests r²SCAN made most magnetic metals' net moments too large, a few by over half. A weak moment can be several times too large, and even a large one may not be real."], "values": {"magnetic order": "ferromagnetic", "net spin moment": 14.95, "spin moment of Fe": 2.44}}, {"method": "r²SCAN+D3", "program": "our DFT code", "notes": ["In our tests, without D3, r²SCAN made most magnetic metals' net moments too large, a few by over half. A weak moment can be several times too large, and even a large one may not be real."], "values": {"magnetic order": "ferromagnetic", "net spin moment": 14.87, "spin moment of Fe": 2.43}, "vCPU_hours": 19, "longest_run": "Our DFT code, r²SCAN+D3 single point with band energies (40 atoms, 240 k-points, bands at 130 k-points, spin-polarised): 5.2 min on 16 vCPUs (AMD EPYC)"}, {"method": "r²SCAN+D4", "program": "our DFT code", "notes": ["In our tests, without D4, r²SCAN made most magnetic metals' net moments too large, a few by over half. A weak moment can be several times too large, and even a large one may not be real."], "values": {"magnetic order": "ferromagnetic", "net spin moment": 14.9, "spin moment of Fe": 2.43}, "vCPU_hours": 34, "longest_run": "Our DFT code, r²SCAN+D4 relaxation (40 atoms, 112 k-points, spin-polarised, 8 steps): 36 min on 32 vCPUs (AMD EPYC)"}, {"method": "r²SCAN+rVV10", "program": "our DFT code", "notes": ["In our tests, without rVV10, r²SCAN made most magnetic metals' net moments too large, a few by over half. A weak moment can be several times too large, and even a large one may not be real."], "values": {"magnetic order": "ferromagnetic", "net spin moment": 14.9, "spin moment of Fe": 2.43}, "vCPU_hours": 43, "longest_run": "Our DFT code, r²SCAN+rVV10 relaxation (40 atoms, 112 k-points, spin-polarised, 9 steps): 50 min on 32 vCPUs (AMD EPYC)"}], "hybrid functionals": [{"method": "B3LYP", "program": "our DFT code", "qualified_as": {"net spin moment": "in its own antiferromagnetic order"}, "notes": ["In a magnetic alloy or element, B3LYP has several states of the d orbitals, and one of lower symmetry may lie below this one. In our tests in HSE06 one did in four of eight such metals, by 0.04 to 0.21 eV per atom. Opposed spins can themselves lower the symmetry and reach such a state, so the difference between the two orders may be off by as much."], "caution": "Some of these results are doubtful; see the notes after them.", "values": {"magnetic order": "antiferromagnetic", "net spin moment": 0.0, "spin moment of Fe": 2.86}, "vCPU_hours": 411, "longest_run": "Our DFT code, B3LYP relaxation (40 atoms, 30 k-points, spin-polarised, 22 steps): 6.5 h on 32 vCPUs (AMD EPYC)"}, {"method": "HSE06", "program": "our DFT code", "qualified_as": {"magnetic order": "undecided", "net spin moment": "in its own antiferromagnetic order"}, "notes": ["In a magnetic alloy or element, HSE06 has several states of the d orbitals, and one of lower symmetry may lie below this one. In our tests in HSE06 one did in four of eight such metals, by 0.04 to 0.21 eV per atom. Opposed spins can themselves lower the symmetry and reach such a state, so the difference between the two orders may be off by as much."], "caution": "Some of these results are doubtful; see the notes after them.", "values": {"magnetic order": "antiferromagnetic", "net spin moment": 0.0, "spin moment of Fe": 2.95}, "vCPU_hours": 315, "longest_run": "Our DFT code, HSE06 relaxation (40 atoms, 30 k-points, spin-polarised, 25 steps): 5.4 h on 32 vCPUs (Intel Xeon)"}, {"method": "HSE06+D3", "program": "our DFT code", "qualified_as": {"net spin moment": "in its own antiferromagnetic order"}, "notes": ["In a magnetic alloy or element, HSE06+D3 has several states of the d orbitals, and one of lower symmetry may lie below this one. In our tests in HSE06 one did in four of eight such metals, by 0.04 to 0.21 eV per atom. Opposed spins can themselves lower the symmetry and reach such a state, so the difference between the two orders may be off by as much."], "values": {"magnetic order": "antiferromagnetic", "net spin moment": 0.0, "spin moment of Fe": 3.12}, "vCPU_hours": 208, "longest_run": "Our DFT code, HSE06+D3 relaxation (40 atoms, 30 k-points, spin-polarised, 12 steps): 1.9 h on 32 vCPUs (Intel Xeon)"}, {"method": "HSEsol", "program": "our DFT code", "qualified_as": {"magnetic order": "undecided"}, "notes": ["In a magnetic alloy or element, HSEsol has several states of the d orbitals, and one of lower symmetry may lie below this one. In our tests in HSE06 one did in four of eight such metals, by 0.04 to 0.21 eV per atom. Opposed spins can themselves lower the symmetry and reach such a state, so the difference between the two orders may be off by as much."], "values": {"magnetic order": "ferromagnetic", "net spin moment": 18.74, "spin moment of Fe": 2.84}, "vCPU_hours": 117, "longest_run": "Our DFT code, HSEsol relaxation (40 atoms, 30 k-points, spin-polarised, 16 steps): 87 min on 32 vCPUs (AMD EPYC)"}, {"method": "PBE0", "program": "our DFT code", "qualified_as": {"magnetic order": "undecided", "net spin moment": "in its own antiferromagnetic order"}, "caution": "Some of these results are doubtful; see the notes after them.", "values": {"magnetic order": "antiferromagnetic", "net spin moment": 0.0, "spin moment of Fe": 2.91}, "vCPU_hours": 1167, "longest_run": "Our DFT code, PBE0 relaxation (40 atoms, 30 k-points, spin-polarised, 25 steps): 8.8 h on 32 vCPUs (Intel Xeon)"}, {"method": "r²SCAN0", "program": "our DFT code", "qualified_as": {"magnetic order": "its energy against the other sort of order wasn't established", "net spin moment": "in its own antiferromagnetic order"}, "caution": "Some of these results are doubtful; see the notes after them.", "values": {"magnetic order": "antiferromagnetic", "net spin moment": 0.0, "spin moment of Fe": 3.34}, "vCPU_hours": 487, "longest_run": "Our DFT code, r²SCAN0 relaxation (40 atoms, 30 k-points, spin-polarised, 22 steps): 6.6 h on 32 vCPUs (AMD EPYC)"}, {"method": "r²SCANh", "program": "our DFT code", "qualified_as": {"magnetic order": "its energy against the other sort of order wasn't established"}, "values": {"magnetic order": "ferromagnetic", "net spin moment": 16.95, "spin moment of Fe": 2.7}, "vCPU_hours": 125, "longest_run": "Our DFT code, r²SCANh relaxation (40 atoms, 30 k-points, spin-polarised, 13 steps): 90 min on 32 vCPUs (AMD EPYC)"}]}, "without_a_value": [{"methods": ["SCAN in VASP"], "why": "Our set-up doesn't run it."}, {"methods": ["PBE+U in our DFT code"], "why": "Our set-up doesn't run it: PBE+U's Hubbard U and elements' energies were fitted to oxides, and don't hold in an alloy."}, {"methods": ["revTPSS in VASP"], "why": "It gave no result. It was stopped before it finished."}], "notes_on_the_results": {"notes_on_several_methods": [{"methods": ["B3LYP", "HSE06", "PBE0", "r²SCAN0"], "note": "Its relaxation moved far from the starting structure, so its bonding may differ from the real crystal's."}]}}